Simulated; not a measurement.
{"formula": "AgGeSbO5", "space_group": "C2/c", "property": "point defect", "of": {"defect": "N on O's site", "site": ["O", "8f", 0.1061, 0.2003, 0.6164]}, "method": {"name": "HSE06 supercell at one k-point, with the atoms held where r²SCAN left them after a search in PBEsol, and corrected for its size", "program": "VASP 6.6.1, with our DFT code for the band gap and the permittivities, and pydefect 0.10.1 for the correction"}, "notes": ["Only the nearest neighbours are listed, so longer bonds may be left out.", "The remaining notes are on the crystal's structure and ground state.", "r²SCAN puts Cu's and Ag's filled d levels too high, so such a compound's gap is typically 0.8 to 1.5 eV too narrow, and can close."], "caution": "Some of these results are doubtful; see the notes after them.", "structure": {"cell": {"a": 6.84, "b": 8.999, "c": 7.301, "beta": 115.1}, "sites": [["Ag", "4e", 0, 0.3361, 0.25], ["Ge", "4e", 0, 0.6876, 0.25], ["Sb", "4a", 0, 0, 0], ["O", "4e", 0, 0.0754, 0.25], ["O", "8f", 0.1061, 0.2003, 0.6164], ["O", "8f", 0.1964, 0.4319, 0.9195]], "relaxed_in": "r²SCAN", "starting_structure": "a calculated one from the Alexandria database"}, "values": {"host_band_gap_eV": 2.1, "stable_charges": [0, -1], "transition_levels": [{"charges": "0/-1", "above_valence_band_eV": 1.35, "below_conduction_band_eV": 0.76}]}, "ground_state": {"method": "r²SCAN", "program": "our DFT code", "energy_above_hull_meV_per_atom": 17, "magnetic_order": "none"}, "notes_on_the_results": {"notes": ["Charges from +1 to −1 were calculated, in a supercell of 80 atoms whose images lie 10.3 Å apart. There, at one mean-value k-point, away from Γ, VASP relaxed eleven defect structures with PBEsol, and then, with r²SCAN, the best at each charge that the defect held. A relaxation stops, often at its first step in the second functional, once it is predicted to gain under 4 meV more in the first or 8 meV in the second, and that gain is counted. One that runs out of steps may have up to 50 meV left. The size correction (after Kumagai and Oba) uses a static permittivity of 9.2 to 12.0 by axis. Of three sites it is on the one that is lowest at a charge of −1, by 0.16 and 0.54 eV in PBEsol. Its other charges were started only there, and on another site its levels may differ.", "VASP then ran HSE06 on four of the defect's structures and on the perfect cell, with the atoms held. Those are the states that were stable in r²SCAN or might become so, and the hybrid hasn't tested any other charge. The valence-band top is the perfect cell's highest level, moved by r²SCAN's step from its k-point to the true top, and the gap of 2.1 eV is HSE06's by our DFT code. These values leave out spin–orbit coupling, which narrows the ground state's gap by 0.05 eV.", "As the Fermi level rises through the gap, the defect's charge goes from 0 to −1. (0/−1) lies 1.35 eV above the valence-band top and 0.76 eV below the conduction-band bottom. No positive state was found to be stable in the gap (though the crossing (+1/0) lies only 0.09 eV inside the valence band).", "Counting from the valence-band top, the study from r²SCAN's energies, in the same gap, has (+1/0) at 0.69 eV; (0/−1) at 1.64 eV. Not all of that study's levels are settled.", "At a charge of −1, it has 1 Ge at 1.79 Å, 1 Sb at 1.98 Å and 2 Ag at 2.25 to 2.33 Å, where O had 1 Ge at 1.76 Å and 1 Sb at 1.99 Å. At a charge of 0, with one unpaired electron and 80% of the atoms' spin on one N and two Ag, it has 1 Ge at 1.83 Å, 1 Sb at 2.05 Å and 2 Ag at 2.25 Å, where O had 1 Ge at 1.76 Å and 1 Sb at 1.99 Å.", "At a charge of +1, HSE06 leaves a force of 0.9 eV/Å, net of any in the perfect cell, on an atom of a localised state that misses being stable by 0.09 eV, so that state might gain up to some tenths of an eV by relaxing."], "on_the_method": {"known_error": "Only two deep acceptors' levels were checked, which were 0.06 and 0.13 eV deeper than measured."}}, "run_times": {"this_property": ["Our DFT code, r²SCAN single point (16 atoms, 48 k-points): 9 s on 4 vCPUs (Intel Xeon).", "Our DFT code, HSE06 single point with band energies (16 atoms, 84 k-points, bands at 2 k-points): 87 s on 16 vCPUs (AMD EPYC).", "Our DFT code, r²SCAN single point with band energies (16 atoms, 100 k-points, bands at 4 k-points): 13 s on 4 vCPUs (Intel Xeon).", "Our DFT code, r²SCAN DFPT Γ-point phonons, permittivity and Born charges with their ground state (16 atoms, 120 k-points, further k-points of its own for the field's response): 1.9 min on 16 vCPUs (AMD EPYC).", "pydefect, finite-size charge corrections, 18 runs: 2 to 4 s each on 4 vCPUs (AMD EPYC), summing to 47 s.", "Its runs, timed or not, include those on the perfect crystal, and the semilocal search for the defect's structures."]}}